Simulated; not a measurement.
{"formula": "Nb2Se9", "space_group": "C2/c", "property": "dielectric response", "method": {"name": "r²SCAN perturbation theory for the field, and r²SCAN+rVV10 finite displacements for the vibrations, at 0 K", "program": "dft", "known_error": "In our tests against measurements, in r²SCAN, electronic permittivities over 5, in transition metals' compounds, were typically 16% too high (12 crystals), and static ones under 20 in those compounds were 13% off (10, mostly measured at room temperature)."}, "notes": ["In our tests on crystals that have gaps under 1.5 eV and no Pb or Bi, the electronic permittivity was up to 40% off.", "The indices and the reflectance, at normal incidence, hold well below the gap and above the vibrations, and the polarisability is by Clausius and Mossotti's relation. A single permittivity is a mean over directions, and the single index and the reflectance follow from the mean electronic permittivity. The principal indices are listed lowest first, and the birefringence is their spread.", "Tensors have x along a and y in the plane of a and b, and a Born tensor is that of the atom at its site's listed position, with a row for each direction of the field. An element's sites are numbered in the structure's order.", "The listed frequencies are harmonic, at Γ and transverse, with each degenerate set given once. Stability away from Γ wasn't calculated."], "caution": "Some of these results are doubtful; see the notes after them.", "structure": {"cell": {"a": 10.929, "b": 12.786, "c": 8.191, "beta": 94.77}, "sites": [["Nb", "8f", 0.1312, 0.2316, 0.4139], ["Se", "4e", 0, 0.0813, 0.25], ["Se", "8f", 0.0591, 0.1474, 0.9588], ["Se", "8f", 0.1042, 0.3062, 0.1011], ["Se", "8f", 0.1621, 0.3488, 0.6791], ["Se", "8f", 0.2343, 0.4187, 0.4439]], "relaxed_in": "r²SCAN+rVV10", "starting_structure": "a guess, made by putting other elements into another crystal's structure, and relaxing or resizing it with learned potentials"}, "values": {"static_permittivity": 12.4, "electronic_permittivity": 8.46, "ionic_permittivity": 3.94, "refractive_index": 2.91, "principal_refractive_indices": [2.598, 2.811, 3.277], "birefringence": 0.679, "reflectance_below_the_gap": 0.239, "electronic_polarisability_Å3_per_formula_unit": 48.6, "static_permittivity_tensor": [[9.42, 0, -1.32], [0, 7.04, 0], [-1.32, 0, 20.8]], "electronic_permittivity_tensor": [[8.36, 0, 1.04], [0, 6.75, 0], [1.04, 0, 10.3]], "born_charges_e": [{"site": "Nb", "mean": 1.03, "tensor": [[1.99, 0.12, 0.45], [0.64, 0.24, 0.19], [0.75, 0.05, 0.85]]}, {"site": "Se1", "mean": 0.32, "tensor": [[-0.4, 0, -1.48], [0, -1.18, 0], [-1.89, 0, 2.52]]}, {"site": "Se2", "mean": -0.58, "tensor": [[-0.63, 0.18, 0.72], [0.33, 0.59, 0.23], [0.85, 1.08, -1.72]]}, {"site": "Se3", "mean": -0.47, "tensor": [[-0.83, -0.31, -0.13], [0.07, -0.16, -0.04], [-0.13, -0.08, -0.43]]}, {"site": "Se4", "mean": -0.06, "tensor": [[-0.35, 0.23, -0.24], [0.2, -0.03, -0.68], [-0.51, -0.47, 0.21]]}, {"site": "Se5", "mean": -0.07, "tensor": [[0.01, 0.05, -0.07], [-0.09, -0.05, 0.32], [-0.01, 0.09, -0.18]]}], "infrared_active_frequencies_cm-1": [35, 43, 57, 73, 84, 88, 99, 104, 110, 128, 133, 139, 141, 145, 158, 162, 162, 170, 177, 188, 242, 248, 254, 259, 269, 273, 283, 287, 325, 325], "permittivity_that_each_adds": [0.01, 0.89, 1.06, 1.34, 0.01, 0.32, 0.0, 0.02, 0.0, 0.0, 0.02, 0.0, 0.0, 0.01, 0.05, 0.01, 0.0, 0.01, 0.01, 0.01, 0.02, 0.06, 0.03, 0.0, 0.0, 0.0, 0.0, 0.05, 0.01, 0.0], "other_optical_frequencies_cm-1": [8, 50, 50, 61, 66, 87, 97, 98, 106, 109, 120, 120, 134, 137, 144, 154, 158, 158, 167, 173, 174, 175, 187, 253, 254, 266, 268, 281, 285, 293, 298, 325, 327], "highest_polar_longitudinal_frequency_cm-1": 325}, "ground_state": {"method": "r²SCAN+rVV10", "program": "dft", "energy_above_hull_meV_per_atom": 0, "magnetic_order": "none"}, "notes_on_the_results": {"notes": ["The least direct gap is only 0.87 eV in r²SCAN+rVV10, whose gaps are usually too narrow, so the electronic permittivity and the figures that grow with it may be too large. In our tests r²SCAN's ε∞ was 7% above measurement in GaAs, but 29% in Cu₂O, whose band edge has d states.", "Of the 3.94 that the ions add to the mean permittivity, 1.34 comes from the vibration at 73 cm⁻¹ (kinetic energy 88% Se and 12% Nb), 1.06 from that at 57 cm⁻¹ (98% Se) and 0.89 from that at 43 cm⁻¹ (87% Se and 13% Nb). The polar vibrations' mean frequency, weighted by what each adds and taken over inverse squares, is 60 cm⁻¹.", "The lowest optical vibration's kinetic energy is 99% Se, and the highest one's 64% Se and 36% Nb.", "The lowest frequency is too near zero to tell whether the crystal would distort, since for such a vibration a real one under 20 cm⁻¹ can't be told from an imaginary one.", "The structure's symmetry forbids piezoelectricity.", "The remaining notes are on the crystal's structure and ground state.", "At its size, the gap in r²SCAN+rVV10 is typically 20 to 40% too narrow, by our tests, and can be under half the real one."]}, "run_times": {"this_property": ["r²SCAN+rVV10 finite-difference Γ-point phonons with their ground state (22 atoms, 48 k-points): 18 min on 16 vCPUs (Intel Xeon).", "r²SCAN DFPT permittivity and Born charges with their ground state (22 atoms, 48 k-points, further k-points of its own for the field's response): 2.5 min on 16 vCPUs (AMD EPYC).", "Together these used 5.4 vCPU-hours."]}}